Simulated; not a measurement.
{"formula": "CsAgCl2", "space_group": "Cmcm", "property": "band gap under pressure", "method": {"name": "r²SCAN+rVV10, from cells of slightly less and more volume with the shape and atoms relaxed, at 0 K", "program": "dft", "known_error": "In our tests of r²SCAN on nine mostly stiff crystals without moments, the gap's dE/d ln V was on average 1.0 eV from the measured one and its dE/dP 7 meV per GPa, though a soft crystal's error per GPa can be many times that."}, "notes": ["The remaining notes are on the crystal's structure and ground state.", "r²SCAN+rVV10 puts Cu's and Ag's filled d levels too high, so such a compound's gap is typically 1 to 2 eV too narrow, and can close."], "caution": "Some of these results are doubtful; see the notes after them.", "structure": {"cell": {"a": 4.348, "b": 19.109, "c": 5.576}, "sites": [["Cs", "4c", 0, 0.0838, 0.25], ["Ag", "4c", 0, 0.3007, 0.25], ["Cl", "4c", 0, 0.4325, 0.25], ["Cl", "4c", 0, 0.724, 0.25]], "relaxed_in": "r²SCAN+rVV10", "starting_structure": "a measured one from the Crystallography Open Database"}, "values": {"gap_slope_with_pressure_meV_per_GPa": 24.9, "gap_slope_with_log_volume_eV": -0.63, "least_direct_gap_slope_with_log_volume_eV": -1.92, "hydrostatic_bulk_modulus_GPa": 25.5}, "ground_state": {"method": "r²SCAN+rVV10", "program": "dft", "energy_above_hull_meV_per_atom": 0, "band_gap_eV": 2.81, "magnetic_order": "none"}, "notes_on_the_results": {"notes": ["With 2% less and more volume (steps of 0.02 in ln V), and the shape and atoms relaxed, the pressure changes by +0.54 and −0.48 GPa, which is a bulk modulus of 25.5 GPa. Each 1% of volume changes a by 0.44%, b by 0.22% and c by 0.33%.", "The r²SCAN+rVV10 gap changes by +13 meV when squeezed and by −12 meV when stretched, so dE/d ln V is −0.63 eV and dE/dP is 24.9 meV per GPa.", "The least direct gap changes by +40 meV when squeezed and by −37 meV when stretched, so its dE/d ln V is −1.92 eV and its dE/dP is 75.5 meV per GPa.", "A slope of under 1 eV in the volume is within the method's error, so even its sign is unsure."]}, "run_times": {"this_property": ["r²SCAN+rVV10 relaxation in a fixed cell, 6 runs (8 atoms, 160 k-points): from 7 s (2 steps) to 15 s (4 steps) on 16 vCPUs (AMD EPYC), summing to 66 s.", "r²SCAN+rVV10 single point with band energies, 3 runs (8 atoms, 40 k-points, bands at 34 k-points): 12 to 13 s each on 4 vCPUs (AMD EPYC), summing to 37 s.", "Together these used 20 vCPU-minutes."]}}